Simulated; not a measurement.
{"formula": "Sr2PdSn6", "space_group": "P-3m1", "property": "relaxed structure and formation energy", "method": {"name": "r²SCAN", "program": "dft", "known_error": "On alloys and other crystals with few anions or none in our tests, it missed measured formation enthalpies by 0.05 eV per atom and volumes by 1.5% on average. Its competing phases and elements may have used any of our builds. Put on one zero, their energies agreed within 0.13 meV per atom in nine of ten, but about one magnetic run in fifty ended in another state."}, "notes": ["A learned potential took the relaxation's first steps, and DFT finished it. No distortion of lower symmetry was looked for, except any that an order of spins or orbitals brings, so the crystal may be unstable against one.", "The values with spin–orbit coupling rest on a further run, with no atom moved. All the others leave it out.", "The hull is built from a list of measured and predicted phases of these elements, in the same method. Most of those were relaxed by a learned potential and then loosely by DFT, which in a few left the potential's cell as it was.", "In our tests the cohesive energies of 22 transition metals missed by 0.4 eV per atom on average, and a compound carries its elements' errors in proportion.", "The states at the Fermi level are averaged over about 0.1 eV.", "The formation energy is relative to fcc Sr (ferromagnetic in r²SCAN, unlike the real metal; the moments lower that metal by about 8 meV per Sr atom), fcc Pd (ferromagnetic in r²SCAN, unlike the real metal; the moments lower that metal by about 10 meV per Pd atom) and grey Sn.", "Our list of phases has no other structure of this formula, so none was compared.", "r²SCAN puts grey tin, the reference for Sn, about 0.1 eV per atom too far below white tin, the metal (against the real difference in Mehl et al., arXiv:2010.07168). So a metal's formation energy can be about 0.1 eV too high for each Sn atom, as our fit to measured intermetallics also finds, with a wide scatter. That changes its energy above the hull only where elemental Sn is a competing phase."], "structure": {"cell": {"a": 6.777, "c": 6.105}, "sites": [["Sr", "2d", "1/3", "2/3", 0.1634], ["Pd", "1a", 0, 0, 0], ["Sn", "6i", 0.1717, 0.8283, 0.6873]], "relaxed_in": "r²SCAN", "before_relaxation": {"source": "a calculated one from the Alexandria database", "space_group": "P-3m1", "cell": {"a": 6.804, "c": 6.171}, "sites": [["Sr", "2d", "1/3", "2/3", 0.165], ["Pd", "1a", 0, 0, 0], ["Sn", "6i", 0.1721, 0.8279, 0.6886]]}}, "values": {"formation_energy_eV_per_atom": -0.483, "energy_above_hull_meV_per_atom": 46, "cohesive_energy_eV_per_atom": 3.51, "band_gap_eV": 0.0, "states_at_fermi_level_per_eV_per_atom": 0.37, "unenhanced_sommerfeld_coefficient_mJ_per_K2_per_mol_of_atoms": 0.86, "density_g_per_cm3": 6.8, "volume_Å3_per_atom": 26.98, "magnetic_order": "none", "formation_energy_with_spin_orbit_eV_per_atom": -0.481, "band_gap_with_spin_orbit_eV": 0.0, "states_at_fermi_level_with_spin_orbit_per_eV_per_atom": 0.37, "dimensions_of_bonding": 3, "is_polar": false, "nearest_neighbours_Å": {"Pd–Sn": 2.78, "Sr–Sn": 3.47}, "neighbours": {"Sr": "12 Sn (3 at 3.47, 6 at 3.51 and 3 at 3.72 Å)", "Pd": "6 Sn at 2.78 Å [octahedron, angles 78 to 102°]", "Sn": "1 Pd at 2.78 Å, 6 Sn (2 at 3.05, 2 at 3.29 and 2 at 3.49 Å) and 4 Sr (1 at 3.47, 2 at 3.51 and 1 at 3.72 Å)"}, "lowest_mixture_of_other_formulas": [{"formula": "SrPdSn3", "space_group": "I4mm", "share_of_atoms": 0.556, "formation_energy_eV_per_atom": -0.591, "structure_is_from": "the Materials Project"}, {"formula": "SrSn2", "space_group": "P6_3mc", "share_of_atoms": 0.333, "formation_energy_eV_per_atom": -0.604, "structure_is_by_analogy": true}, {"formula": "Sn", "share_of_atoms": 0.111}], "energy_above_that_mixture_meV_per_atom": 46}, "notes_on_the_results": {"notes": ["The relaxed crystal is itself among the listed phases, one from Alexandria.", "No moments survive from a start with parallel spins."]}, "run_times": {"relaxation_and_ground_state": ["The learned potential PET-MAD, first guess at the structure, which DFT may not use (9 atoms): 14 s on 4 vCPUs (Intel Xeon).", "r²SCAN single point, 4 runs (9 atoms): from 9 s (162 k-points, light settings) to 23 s (486 k-points) on 4 vCPUs, summing to 59 s.", "r²SCAN relaxation (9 atoms, 180 k-points, 6 steps): 8 s on 16 vCPUs (AMD EPYC).", "r²SCAN single point with band energies (9 atoms, 180 k-points, bands at 142 k-points): 13 s on 16 vCPUs (AMD EPYC).", "r²SCAN single point with density of states (9 atoms, 5×5×5 k-mesh, 10×10×10 k-mesh for the density of states): 10 s on 16 vCPUs (AMD EPYC).", "r²SCAN+SOC single point with density of states (9 atoms, 5×5×5 k-mesh, 10×10×10 k-mesh for the density of states): 22 s on 16 vCPUs (AMD EPYC).", "Together these used 19 vCPU-minutes."]}}